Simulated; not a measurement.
{"property": "formation energy and charge levels of a defect in a 2D semiconductor or insulator", "host": "monolayer SnS₂ (1T)", "formula": "SnS2", "defect": "an adatom of Ga", "symbol": "Ga_ad", "series": ["Adatoms on monolayer SnS₂, with what is put in changing", "Monolayers with Ga as an adatom, with the host changing"], "method": "Plane-wave PAW DFT in our DFT code, on a free-standing monolayer that repeats only in its plane, with no symmetry and no vibrations. r²SCAN+rVV10 made 93 rough relaxations in a cell of 36 sites at one k-point, from different sites, remade bonds, random moves and net spins, and from the lowest neutral shapes among 120 relaxations in a learned potential. The search had no starts from the learned potential PET-MAD. In 3,051 other cases its starts gave a neutral form over 0.1 eV (4% of a typical gap) below the other first starts' in 1.0%, and such a form of another defect in 2.4%. That test covered only neutral states. r²SCAN+rVV10 relaxed the lowest few at each charge in the main cell of 108 sites at Γ, and HSE06, which has no dispersion here, relaxed the lowest few of those, and each charge's shape at the next. r²SCAN+rVV10 also tried HSE06's lowest. rev-vdW-DF2 relaxed only r²SCAN+rVV10's lowest, or failing that HSE06's. Each of these three functionals has its own lattice, which is held. Forces were brought under 0.025 eV/Å. The charges from −2 to +2 were tried. The screened hybrid is a single point on HSE06's structure. It is r²SCAN with a share of exact exchange that follows the sheet's calculated screening, from 13% at short range to 100% at long range. Spin–orbit coupling is only in the values that name it, which are single points with any moment along the normal. Each listed charge's lowest state in the main cell was tested by our DFT code's search for lower electronic states. A charged cell is corrected to a lone defect by our own form of the dielectric-slab correction (after Komsa and others, Phys. Rev. X 4, 031044), with r²SCAN+rVV10's static polarisabilities and the far atoms' potentials. The large cell has 192 sites.", "lab_check_and_known_error": "This kind missed its lab check for levels, sites and ionisation energies, and passed it for the type of doping. The levels were measured by tunnelling in Mo and W dichalcogenides on substrates, while these sheets are free, and are themselves uncertain by 0.1 to 0.35 eV. With spin–orbit shifts added, HSE06's one-electron levels missed 21 measured depths by 0.30 eV on average (14% of the gap, against a mark of 10%), mostly by being shallower, and ordered 87% of clearly different pairs rightly. Its charge transition levels missed 12 by 0.29 eV (15%), the screened hybrid's by 0.27 (14%), and both ordered only 55% rightly. HSE06 had the measured type of doping in 24 of 26 cases, and the site, shape or spin in 10 of 14, some of them measured on thicker crystals, and two hosts' ionisation energies missed by 3% on average. Before doubtful measurements were set aside those were 25 of 29, 10 of 15 and, for three hosts, 6%. No formation energy was checked against a measurement. In r²SCAN+rVV10, and mostly in Mo and W dichalcogenides, a cell about twice as large moved formation energies and levels by 0.02 eV on average (under 1% of the mean energy or gap), though a shallow carrier's can move by 0.2. In that functional VASP repeated 49 formation energies to 0.02 eV on average (0.7% of their mean size), and 99 levels to under 0.01 eV (0.3% of the gap). In 59 cases from across this kind, a search with three times the starts found an HSE06 state that was over 0.1 eV lower (4% of a typical gap) at 10 of 195 charges, by up to 0.85 eV, though at none in a Mo or W dichalcogenide.", "definitions": "A defect counts as named while its guests stay near their sites and no other atom leaves its own by most of a bond. Other defects of the same atoms, such as swaps, weren't searched in full. Charge transition levels are thermodynamic, between the lowest shapes and spins found at each charge, and include the weakly screened energy of charging a sheet in vacuum. Of the band gaps, only the screened hybrid's and G₀W₀'s have that energy too, so a level just beyond another method's edge (a negative depth) can be inside a free sheet's gap. The screened hybrid's depths can be a few tenths of an eV too large, as its gap is mostly wider than G₀W₀'s and lacks spin–orbit coupling. A substrate or a dielectric would narrow the gap, and make donors and acceptors shallower. A carrier spreads over the cell if its mean weight on the outer half of the atoms is over 60% of that on all. A charge that is only such a carrier isn't counted, and a method that doesn't hold a charge has no value for its levels. A defect that is positive at mid-gap acts as a donor, and one that is negative as an acceptor, while a neutral one may still be a deep trap. There two charges are given where a level lies within 0.1 eV, and a neutral defect's spread carrier counts as given up. The screening length is 2π times the in-plane polarisability. One-electron levels are Kohn–Sham eigenvalues above that method's valence band, aligned by the far atoms with no charge correction. They're among the ten bands on either side of the last filled one, less those that spread over the cell. Without spin or spin–orbit coupling each holds two electrons. HSE06's solid reservoirs have r²SCAN+rVV10's cells, which are scaled to its own minimum unless they hold layers, chains or molecules. In a limit that is rich in one of the host's elements, the monolayer sets the other's, and no further compound is considered. A method in which the monolayer is unstable against its elements has no such limits. Heights count from the bent sheet, and nearest atoms are in Å from the defect's middle, with z along the normal. Moments are Hirshfeld's. A small v is a vacancy.", "notes": ["At the charge -2, r²SCAN+rVV10 didn't hold a further electron at the defect.", "In the screened hybrid the charge +2 isn't listed as stable, since it's the lowest only at Fermi levels where the perfect sheet itself traps carriers, or within 0.05 eV of those."], "host_values": {"lattice_constants_Å": {"HSE06": [3.66], "r²SCAN+rVV10": [3.655], "rev-vdW-DF2": [3.683]}, "bonds_in_HSE06_Å": {"Sn–S": [2.56]}, "band_gap_eV": {"HSE06": 2.52, "screened hybrid": 3.58, "r²SCAN+rVV10": 1.95, "rev-vdW-DF2": 1.48, "r²SCAN+rVV10 with spin–orbit coupling": 1.96, "G₀W₀ from r²SCAN, on HSE06's structure": 3.38}, "valence_band_from_the_vacuum_eV": {"HSE06": -7.44, "screened hybrid": -8.03, "r²SCAN+rVV10": -7.11, "rev-vdW-DF2": -6.95, "r²SCAN+rVV10 with spin–orbit coupling": -7.11}, "static_screening_length_in_r²SCAN+rVV10_Å": 46.2, "carriers_trapped_by_the_perfect_sheet": {"about": "In the same cells and methods, the sheet with no defect was searched for a pair of holes or of electrons that traps itself, from joined atoms and broken bonds, and in HSE06 for a single carrier, from a few distortions. A positive depth means that they are lower trapped than in the band, and a negative one that the state is metastable. No barrier to trapping was calculated, and none of this was checked against a measurement.", "states": [{"carriers": "two holes", "structure_in_HSE06": "Of the host's atoms, these have drawn together: S–S from 3.66 to 2.11 Å. Of the host's atoms, these have drawn apart: S–Sn from 2.56 to 3.73 Å and S–Sn from 2.56 to 3.74 Å. The sheet bends by 0.2 Å across the cell.", "transition": "(+2/0)", "above_the_valence_band_eV": {"HSE06": 0.08, "screened hybrid": 0.51, "r²SCAN+rVV10": -0.37}}]}, "formation_energy_eV_per_formula_unit": {"HSE06": -1.36, "r²SCAN+rVV10": -1.38, "rev-vdW-DF2": -1.11}}, "formation_energy_when_neutral_eV": {"caution": "Some of these results are doubtful; see the notes after them.", "from solid Ga (Cmce)": {"HSE06": 0.67, "r²SCAN+rVV10": 0.69, "rev-vdW-DF2": 0.1, "r²SCAN+rVV10 in the large cell": 0.73}, "notes_on_the_results": {"caution": ["A carrier spreads over the cell, so this value depends on the cell's size. In r²SCAN+rVV10 it moves by +0.16 eV from Γ to the zone's boundary."]}}, "energy_released_as_the_free_neutral_atom_joins_the_sheet_eV": {"HSE06": 1.97, "r²SCAN+rVV10": 2.34, "rev-vdW-DF2": 2.57, "r²SCAN+rVV10 in the large cell": 2.3}, "charge_with_the_Fermi_level_at_mid_gap": {"HSE06": "+1", "screened hybrid": "+1", "r²SCAN+rVV10": "+1", "rev-vdW-DF2": "+1"}, "charges_stable_within_the_gap": {"HSE06": [1, 0], "screened hybrid": [1, 0, -1]}, "charge_transition_levels": [{"transition": "(+2/+1)", "from_the_vacuum_eV": {"HSE06": -7.51, "screened hybrid": -7.49, "r²SCAN+rVV10": -7.47, "rev-vdW-DF2": -7.68, "r²SCAN+rVV10 with spin–orbit coupling": -7.46, "r²SCAN+rVV10 in the large cell": -7.47}, "above_the_valence_band_eV": {"HSE06": -0.07, "screened hybrid": 0.53, "r²SCAN+rVV10": -0.35, "rev-vdW-DF2": -0.74, "r²SCAN+rVV10 with spin–orbit coupling": -0.35, "r²SCAN+rVV10 in the large cell": -0.36}, "below_the_conduction_band_eV": {"HSE06": 2.59, "screened hybrid": 3.05, "r²SCAN+rVV10": 2.31, "rev-vdW-DF2": 2.22, "r²SCAN+rVV10 with spin–orbit coupling": 2.31, "r²SCAN+rVV10 in the large cell": 2.31}, "notes_on_the_results": {"caution": ["In HSE06 and the screened hybrid the perfect sheet's own level for trapped holes is deeper than this one or within 0.2 eV of it, so in this step the defect holds them little better, if at all."]}}, {"transition": "(+1/0)", "caution": "Some of these results are doubtful; see the notes after them.", "from_the_vacuum_eV": {"HSE06": -5.4, "screened hybrid": -5.4, "r²SCAN+rVV10": -5.59, "rev-vdW-DF2": -5.86, "r²SCAN+rVV10 with spin–orbit coupling": -5.59, "r²SCAN+rVV10 in the large cell": -5.54}, "above_the_valence_band_eV": {"HSE06": 2.04, "screened hybrid": 2.62, "r²SCAN+rVV10": 1.52, "rev-vdW-DF2": 1.08, "r²SCAN+rVV10 with spin–orbit coupling": 1.52, "r²SCAN+rVV10 in the large cell": 1.57}, "below_the_conduction_band_eV": {"HSE06": 0.48, "screened hybrid": 0.96, "r²SCAN+rVV10": 0.43, "rev-vdW-DF2": 0.4, "r²SCAN+rVV10 with spin–orbit coupling": 0.43, "r²SCAN+rVV10 in the large cell": 0.38}, "notes_on_the_results": {"caution": ["A carrier spreads over the cell, so this is a shallow, band-like level whose depth is mostly set by the cell's size, above all in the screened hybrid. In r²SCAN+rVV10 it moves by +0.16 eV from Γ to the zone's boundary."]}}, {"transition": "(0/-1)", "caution": "Some of these results are doubtful; see the notes after them.", "from_the_vacuum_eV": {"HSE06": -4.71, "screened hybrid": -4.75}, "above_the_valence_band_eV": {"HSE06": 2.73, "screened hybrid": 3.27}, "below_the_conduction_band_eV": {"HSE06": -0.21, "screened hybrid": 0.31}, "notes_on_the_results": {"caution": ["A carrier spreads over the cell at one of the two charges, so this value depends on the cell's size. At the charge -1 the carrier is lower when spread over the cell in HSE06, where a higher state that holds it is counted."]}}], "agreement_of_the_methods": "HSE06, r²SCAN+rVV10 and rev-vdW-DF2 agree on the sign of the formation energy from the elements, and span 0.59 eV, or 86% of the largest. HSE06, screened hybrid, r²SCAN+rVV10 and rev-vdW-DF2 agree on its charge at mid-gap. From the vacuum, the 4 functionals' (+2/+1) levels span 0.21 eV, or 8% of HSE06's gap. From the vacuum, the 4 functionals' (+1/0) levels span 0.46 eV, or 18% of HSE06's gap. From the vacuum, the 2 functionals' (0/-1) levels span 0.04 eV, or 2% of HSE06's gap.", "states": [{"charge": 2, "method": "HSE06", "net_spin_μB": 1, "structure": "One Ga lies 1.35 Å beyond the sheet's outer plane of atoms, in line with a site of S on the sheet's far side along the normal, with 3 S at 2.39 Å.", "largest_moments_μB": ["Ga 0.56", "S 0.10", "S 0.10", "S 0.10"], "Bader_charges_e": ["Ga +1.02"], "one_electron_levels_in_the_gap_eV": {"HSE06": ["0.46: up, filled, 49% on S, 46% on Ga, 5% on Sn", "2.36: up, empty, 61% on S, 34% on Sn, 5% on Ga", "1.87: down, empty, 53% on S, 31% on Ga, 16% on Sn"], "r²SCAN+rVV10 with spin–orbit coupling": ["0.28: filled", "1.30: empty", "1.78: empty"]}, "charge_correction_eV": 2.52, "nearest_atoms": ["Ga 0.00 0.00 2.88", "S 1.78 1.03 1.65", "S 0.00 -2.05 1.65", "S -1.78 1.02 1.64", "Sn 0.00 2.14 0.09", "Sn 1.86 -1.07 0.09", "Sn -1.85 -1.07 0.09"]}, {"charge": 1, "method": "HSE06", "net_spin_μB": 0, "structure": "One Ga lies 1.92 Å beyond the sheet's outer plane of atoms, in line with a site of S on the sheet's far side along the normal, with 3 S at 2.82 Å.", "Bader_charges_e": ["Ga +0.73"], "one_electron_levels_in_the_gap_eV": {"HSE06": [], "r²SCAN+rVV10 with spin–orbit coupling": []}, "charge_correction_eV": 0.7, "nearest_atoms": ["Ga 0.00 0.00 3.38", "S 0.00 -2.08 1.47", "S -1.80 1.04 1.47", "S 1.80 1.04 1.47", "Sn 0.00 2.13 -0.02", "Sn -1.84 -1.07 -0.02", "Sn 1.85 -1.07 -0.02"], "next_states_found": [{"higher_by_eV": {"HSE06": 0.06}, "net_spin_μB": 0, "structure": "One Ga lies 1.96 Å beyond the sheet's outer plane of atoms, in line with a site of Sn along the normal, with 3 S at 2.85 Å."}]}, {"charge": 0, "method": "HSE06", "net_spin_μB": 1, "structure": "One Ga lies 1.87 Å beyond the sheet's outer plane of atoms, in line with a site of S on the sheet's far side along the normal, with 3 S at 2.77 Å.", "largest_moments_μB": ["Ga 0.05"], "Bader_charges_e": ["Ga +0.67"], "electrons_spread_over_the_cell": 1, "one_electron_levels_in_the_gap_eV": {"HSE06": [], "r²SCAN+rVV10 with spin–orbit coupling": []}, "nearest_atoms": ["Ga 0.00 0.00 3.29", "S 1.78 1.03 1.44", "S 0.00 -2.06 1.44", "S -1.78 1.03 1.44", "Sn 1.85 -1.07 -0.07", "Sn 0.00 2.13 -0.07", "Sn -1.85 -1.07 -0.07"], "next_states_found": [{"higher_by_eV": {"HSE06": 0.09}, "net_spin_μB": 1, "structure": "One Ga lies 1.89 Å beyond the sheet's outer plane of atoms, in line with a site of Sn along the normal, with 3 S at 2.76 (×2) and 2.85 Å."}]}, {"charge": -1, "method": "HSE06", "net_spin_μB": 0, "structure": "One Ga lies 1.70 Å beyond the sheet's outer plane of atoms, in line with a site of Sn along the normal, with 3 S at 2.75 Å. The sheet bends by 0.2 Å across the cell.", "Bader_charges_e": ["Ga +0.65"], "one_electron_levels_in_the_gap_eV": {"HSE06": ["0.31: filled, 62% on S, 32% on Ga, 6% on Sn", "1.83: filled, 66% on S, 31% on Sn"]}, "charge_correction_eV": 0.54, "nearest_atoms": ["Ga 0.00 0.00 2.97", "S -1.89 -1.09 1.30", "S 1.90 -1.09 1.30", "S 0.00 2.19 1.30", "Sn 0.00 0.00 -0.58"]}], "lowest_neutral_shapes_of_the_search": [{"method": "r²SCAN+rVV10, roughly, in the small cell", "above_the_lowest_eV": 0.0, "net_spin_μB": 1, "structure": "One Ga lies 1.83 Å beyond the sheet's outer plane of atoms, in line with a site of S on the sheet's far side along the normal, with 3 S at 2.67, 2.74 and 2.76 Å."}, {"method": "r²SCAN+rVV10, roughly, in the small cell", "above_the_lowest_eV": 0.09, "net_spin_μB": 1, "structure": "One Ga lies 1.79 Å beyond the sheet's outer plane of atoms, in line with a site of Sn along the normal, with 3 S at 2.75 Å."}, {"method": "r²SCAN+rVV10, roughly, in the small cell", "above_the_lowest_eV": 0.62, "net_spin_μB": 1, "structure": "One Ga lies 0.55 Å beyond the sheet's outer plane of atoms, in line with a site of Sn along the normal, with 3 S at 2.44 Å and 1 Sn at 2.63 Å. Of the host's atoms, these have drawn apart: S–Sn from 2.57 to 3.35 Å and S–Sn from 2.57 to 3.37 Å (×2)."}], "run_times": ["r²SCAN+rVV10 single point in our DFT code (36 atoms): 12 s on 4 vCPUs (AMD EPYC).", "r²SCAN+rVV10 rough relaxations of the search, up to eight in turn, in our DFT code, 19 runs (37 atoms): 31 to 2,632 s each on 4 vCPUs (AMD EPYC 9755).", "relaxations with a learned potential, and not DFT (37 atoms): 7 s on one shared H100.", "r²SCAN+rVV10 single point in our DFT code, 5 runs (108 to 109 atoms): 27 to 154 s each on 16 vCPUs (AMD EPYC, AMD EPYC 9755).", "r²SCAN+rVV10 relaxation in our DFT code, 16 runs (109 atoms): 109 to 363 s each on 16 vCPUs (AMD EPYC 9755, Intel Xeon 6975P-C).", "HSE06 single point in our DFT code (108 atoms): 14 s on one H100.", "HSE06 relaxation in our DFT code, 10 runs (109 atoms): 12 to 27 s each on one H100.", "HSE06 search for a lower electronic state in our DFT code, 6 runs (109 atoms): 24 to 43 s each on one H100.", "r²SCAN+rVV10 search for a lower electronic state in our DFT code, 4 runs (109 atoms): 197 to 291 s each on 16 vCPUs (AMD EPYC 9755).", "screened hybrid single point in our DFT code (108 atoms): 26 s on one H200.", "screened hybrid single point with a search for a lower electronic state in our DFT code, 4 runs (109 atoms): 31 to 81 s each on one H100.", "rev-vdW-DF2 single point in our DFT code (108 atoms): 23 s on 16 vCPUs (AMD EPYC).", "rev-vdW-DF2 relaxation with a search for a lower electronic state in our DFT code, 4 runs (109 atoms): 129 to 281 s each on 16 vCPUs (AMD EPYC 9755).", "r²SCAN+rVV10 spin–orbit single point in our DFT code (108 atoms): 13 s on one H200.", "r²SCAN+rVV10 spin–orbit single point with a search for a lower electronic state in our DFT code, 3 runs (109 atoms): 13 to 26 s each on one H100.", "r²SCAN+rVV10 single point in our DFT code (192 atoms): 11 s on one H200.", "r²SCAN+rVV10 relaxation in our DFT code, 3 runs (193 atoms): 14 to 25 s each on one H100."]}